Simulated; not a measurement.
{"property": "binding energies and charge levels of a defect pair", "host": "α-Al₂O₃", "formula": "Al2O3", "space_group": "R-3c", "defect": "Ge on a site of Al next to La on a site of Al", "symbol": "Ge_Al–La_Al", "method": "The defects' values and the gaps are calculated by DFT, and not measured. The main ones are the hybrid HSE06's, with PBE0's and r²SCAN's beside them where those were obtained. The program is the DFT code, a plane-wave PAW code, at 420 eV, with one mean-value k-point in each supercell. In every functional the cell is held at r²SCAN's lattice, and the host's sites and the distances between them are r²SCAN's. At each charge r²SCAN relaxed many starts in the small cell (sites, bonds made or broken, spins and random moves), and the best of those in the main cell. HSE06 then relaxed the best few at the charges that might be stable, with further starts where a carrier might settle on one atom. PBE0, whose gap is wider, relaxed HSE06's lowest states again. Charged cells have Kumagai and Oba's correction (Phys. Rev. B 89, 195205), by our own code, with the static permittivity. Band edges are the perfect crystal's in the same functional, a hybrid's from a coarse mesh plus r²SCAN's change to a fine one, and they aren't shifted to the measured gap. As a check of the size, r²SCAN's lowest structures were relaxed again in the large cell. There is no spin–orbit coupling, dispersion term or vibrational energy. Each run's spin is collinear and fixed. Open shells with no net spin were tried only on dangling bonds in a covalent crystal, or where some moments had turned over by themselves. Holes on separate anions were mostly tried only with parallel spins, so their net spin is undecided.", "known_error": "Against 60 measured levels of pairs, most of them in Si and none a deep one in an oxide, this method's HSE06 missed by 0.09 eV on average and by at most 0.42, so close levels or spins may be in the wrong order, and 14 of the 60 came out metastable or at or beyond a band's edge. Against 18 measured binding energies HSE06 missed by 0.21 eV on average and by at most 0.74, nearly always binding too strongly. Other functionals' values weren't checked against measurements. Levels in wide-gap oxides and nitrides are probably less sure, since they move with the share of exact exchange. The large cell moved about 95% of r²SCAN's levels and bindings by 0.09 eV or less, though it tends to move a layered host's further. Searching 61 defects again, with three times the random moves, found a lower state in HSE06 for 5 of them, by 0.2 to 0.5 eV, and at 7 of 183 stable charges.", "definitions": "The two parts are nearest neighbours of their kinds of site, and an interstitial lies beside its partner or on an atom beside it. A binding energy is the separate parts' energy less the pair's, so it's positive where they attract. At a fixed charge the parts share it in the cheapest way that their counted states allow, which may leave a hole (h⁺) or an electron (e⁻) to the crystal. At a given Fermi level each has its own stable charge, and electrons come and go at that level. A neutral defect is the lowest of its neutral state and its charged ones with their carriers given to the crystal, at the band's edge or self-trapped. Each charge has the lowest sites, shape and spin that were found for it, so a level may join states on unlike sites. Levels are thermodynamic. Stable charges, structures and unlabelled values are HSE06's. A level at or just beyond an edge is of a localised state, and may lie inside the real gap, above all where HSE06's is too narrow. Another functional's values are for the same charges, from its own valence band, and may lie outside its own gap. They're left out where no such state was obtained in it, or its lowest isn't counted. A state isn't counted if a carrier has over 30% of its weight spread on the far half of the atoms, so shallow, hydrogen-like levels are missing, and such a donor or acceptor shows as charged across the gap. Nor is one in which the host breaks down at an extreme charge, by joining its anions with more holes than the parts bring or by further atoms leaving their sites, though most that have a milder charge's shape do count, as do most pairs with v_O at +2. Such states weren't searched in full. A state's energy is its cell's less the perfect cell's, with its electrons exchanged at the valence band's top and no reservoir for its atoms. Its nearest atoms are in Å from its middle. An atom's moment is the spin in its share of the cell, which can be a neighbour's dangling bond's. A small v is a vacancy.", "notes_with_values_in_HSE06_unless_they_name_another_method": ["Some of these results are doubtful; see the notes after them."], "band_gap_eV": {"HSE06": 8.11, "PBE0": 8.86, "r2SCAN": 7.14}, "binding_energies": {"at_fixed_charge": [{"reaction": "Ge_Al(+1) + La_Al(+2) → Ge_Al–La_Al(+3)", "binding_eV": {"HSE06": -0.3, "PBE0": -0.29, "r2SCAN": -0.41, "r2SCAN_in_the_large_cell": -0.36}}, {"reaction": "Ge_Al(+1) + La_Al(+1) → Ge_Al–La_Al(+2)", "binding_eV": {"HSE06": 0.01, "PBE0": 0.01, "r2SCAN": -0.06, "r2SCAN_in_the_large_cell": -0.02}}, {"reaction": "Ge_Al(+1) + La_Al(0) → Ge_Al–La_Al(+1)", "binding_eV": {"HSE06": 0.32, "PBE0": 0.32, "r2SCAN": 0.34, "r2SCAN_in_the_large_cell": 0.35}}, {"reaction": "Ge_Al(-1) + La_Al(0) → Ge_Al–La_Al(-1)", "binding_eV": {"HSE06": 0.27, "PBE0": 0.27, "r2SCAN": 0.3, "r2SCAN_in_the_large_cell": 0.34}}, {"reaction": "Ge_Al(-3) + La_Al(0) → Ge_Al–La_Al(-3)", "binding_eV": {"HSE06": 0.94, "PBE0": 0.94, "r2SCAN": 0.99, "r2SCAN_in_the_large_cell": 1.01}}], "by_fermi_level_in_HSE06": [{"fermi_level": "the valence band's top", "reaction": "Ge_Al(+1) + La_Al(+2) → Ge_Al–La_Al(+3)", "binding_eV": {"HSE06": -0.3}}, {"fermi_level": "mid-gap", "reaction": "Ge_Al(+1) + La_Al(0) → Ge_Al–La_Al(+1)", "binding_eV": {"HSE06": 0.32}}, {"fermi_level": "the conduction band's bottom", "reaction": "Ge_Al(-3) + La_Al(0) → Ge_Al–La_Al(-3)", "binding_eV": {"HSE06": 0.94}}], "between_neutral_defects_in_HSE06": {"binding_eV": {"HSE06": 0.13}, "with_their_carriers_in_the_crystal": []}, "further_apart_in_r2SCAN": {"charge": 1, "about": "Some pairings beyond nearest neighbours, on the nearest pair's kinds of site, each relaxed once at its spin, with no search. A negative energy means that it's bound more strongly.", "pairings": [{"sites_apart_Å": 3.85, "energy_above_the_nearest_pair_eV": {"r2SCAN": 0.5}}]}}, "stable_charges_in_HSE06": [3, 2, 1, -1, -3], "charge_transition_levels": [{"transition": "(+3/+2)", "above_valence_band_eV": {"HSE06": 0.06, "PBE0": 0.44, "r2SCAN": -0.49, "r2SCAN_in_the_large_cell": -0.48}, "below_conduction_band_in_HSE06_eV": 8.05}, {"transition": "(+2/+1)", "above_valence_band_eV": {"HSE06": 0.46, "PBE0": 0.84, "r2SCAN": -0.1, "r2SCAN_in_the_large_cell": -0.08}, "below_conduction_band_in_HSE06_eV": 7.64}, {"transition": "(+1/-1)", "above_valence_band_eV": {"HSE06": 5.63, "PBE0": 6.01, "r2SCAN": 4.83, "r2SCAN_in_the_large_cell": 4.81}, "below_conduction_band_in_HSE06_eV": 2.48}, {"transition": "(-1/-3)", "above_valence_band_eV": {"HSE06": 7.46, "PBE0": 7.84, "r2SCAN": 6.69, "r2SCAN_in_the_large_cell": 6.68}, "below_conduction_band_in_HSE06_eV": 0.65}], "levels_of_metastable_charges_between": [{"transition": "(+1/0)", "above_valence_band_eV": {"HSE06": 6.14, "r2SCAN": 5.28}, "below_conduction_band_in_HSE06_eV": 1.97}, {"transition": "(0/-1)", "above_valence_band_eV": {"HSE06": 5.11, "r2SCAN": 4.37}, "below_conduction_band_in_HSE06_eV": 2.99}, {"transition": "(-1/-2)", "above_valence_band_eV": {"HSE06": 7.55, "r2SCAN": 6.75}, "below_conduction_band_in_HSE06_eV": 0.55}, {"transition": "(-2/-3)", "above_valence_band_eV": {"HSE06": 7.36, "r2SCAN": 6.64}, "below_conduction_band_in_HSE06_eV": 0.75}], "parts_alone": {"Ge_Al": {"stable_charges_in_HSE06": [1, -1, -3], "charge_transition_levels": [{"transition": "(+1/-1)", "above_valence_band_eV": {"HSE06": 5.6, "PBE0": 5.98, "r2SCAN": 4.81, "r2SCAN_in_the_large_cell": 4.81}, "below_conduction_band_in_HSE06_eV": 2.51}, {"transition": "(-1/-3)", "above_valence_band_eV": {"HSE06": 7.79, "PBE0": 8.18, "r2SCAN": 7.04, "r2SCAN_in_the_large_cell": 7.02}, "below_conduction_band_in_HSE06_eV": 0.31}], "levels_of_metastable_charges_between": [{"transition": "(+1/0)", "above_valence_band_eV": {"HSE06": 5.94, "PBE0": 6.32, "r2SCAN": 5.1, "r2SCAN_in_the_large_cell": 5.09}, "below_conduction_band_in_HSE06_eV": 2.17}, {"transition": "(0/-1)", "above_valence_band_eV": {"HSE06": 5.26, "PBE0": 5.64, "r2SCAN": 4.53, "r2SCAN_in_the_large_cell": 4.52}, "below_conduction_band_in_HSE06_eV": 2.84}, {"transition": "(-1/-2)", "above_valence_band_eV": {"HSE06": 7.81, "PBE0": 8.19, "r2SCAN": 6.99, "r2SCAN_in_the_large_cell": 6.98}, "below_conduction_band_in_HSE06_eV": 0.3}, {"transition": "(-2/-3)", "above_valence_band_eV": {"HSE06": 7.78, "PBE0": 8.16, "r2SCAN": 7.09, "r2SCAN_in_the_large_cell": 7.06}, "below_conduction_band_in_HSE06_eV": 0.33}]}, "La_Al": {"stable_charges_in_HSE06": [2, 1, 0], "charge_transition_levels": [{"transition": "(+2/+1)", "above_valence_band_eV": {"HSE06": 0.36, "PBE0": 0.74, "r2SCAN": -0.15, "r2SCAN_in_the_large_cell": -0.14}, "below_conduction_band_in_HSE06_eV": 7.74}, {"transition": "(+1/0)", "above_valence_band_eV": {"HSE06": 0.78, "PBE0": 1.16, "r2SCAN": 0.3, "r2SCAN_in_the_large_cell": 0.28}, "below_conduction_band_in_HSE06_eV": 7.33}]}}, "states": [{"method": "HSE06", "charge": 3, "stable_for_fermi_levels_eV": [0.0, 0.06], "net_spin_μB": 2, "structure": "One Ge lies on a 6-fold site of Al, with 6 O at 1.86 to 1.94 Å. One La lies 0.61 Å from a 6-fold site of Al, with 10 O at 2.12 to 3.00 Å. Those two atoms are 3.18 Å apart. Its largest moments, in μB, are 0.60 on O, 0.56 on O, 0.33 on O and 0.30 on O.", "energy_eV": {"HSE06": -9471.257}, "of_which_Kumagai_Oba_correction_eV": 2.155, "nearest_atoms": ["Ge -0.02 -0.03 -1.59", "La 0.02 0.03 1.59", "O -0.75 -1.49 -2.48", "O -0.92 1.34 -2.49", "O 1.61 0.08 -2.49", "O -1.52 -0.03 -0.38", "O 0.76 -1.32 -0.39", "O 0.73 1.31 -0.40", "O -1.12 -1.74 1.84", "O 2.21 -0.23 1.89", "O -0.95 2.00 1.88", "O -0.78 4.09 1.69", "O 3.95 -1.43 1.68"]}, {"method": "HSE06", "charge": 2, "stable_for_fermi_levels_eV": [0.06, 0.46], "net_spin_μB": 1, "structure": "One Ge lies on a 6-fold site of Al, with 6 O at 1.87 to 1.93 Å. One La lies 0.62 Å from a 6-fold site of Al, with 11 O at 2.13 to 3.04 Å. Those two atoms are 3.18 Å apart. Its largest moments, in μB, are 0.54 on O and 0.35 on O.", "energy_eV": {"HSE06": -9471.202}, "of_which_Kumagai_Oba_correction_eV": 1.136, "nearest_atoms": ["Ge 0.02 -0.04 -1.59", "La -0.02 0.04 1.59", "O -0.71 -1.50 -2.50", "O 1.65 0.07 -2.49", "O -0.89 1.33 -2.50", "O 0.79 -1.33 -0.40", "O -1.50 -0.05 -0.41", "O 0.76 1.31 -0.42", "O 2.09 -0.14 1.84", "O -1.10 -1.78 1.83", "O -0.93 2.03 1.88", "O -0.75 4.10 1.69"], "next_state_found": {"method": "HSE06", "higher_by_eV": {"HSE06": 0.13}, "net_spin_μB": 1, "structure": "One Ge lies on a 6-fold site of Al, with 6 O at 1.82 to 1.96 Å. One La lies 0.57 Å from a 6-fold site of Al, with 10 O at 2.14 to 3.04 Å. Those two atoms are 3.94 Å apart. Its largest moments, in μB, are 0.53 on O and 0.36 on O."}}, {"method": "HSE06", "charge": 1, "stable_for_fermi_levels_eV": [0.46, 5.63], "net_spin_μB": 0, "structure": "One Ge lies on a 6-fold site of Al, with 6 O at 1.88 to 1.92 Å. One La lies 0.62 Å from a 6-fold site of Al, with 9 O at 2.13 to 2.79 Å. Those two atoms are 3.17 Å apart.", "energy_eV": {"HSE06": -9470.741}, "of_which_Kumagai_Oba_correction_eV": 0.421, "nearest_atoms": ["Ge 0.00 0.00 1.59", "La 0.00 0.00 -1.59", "O 1.63 -0.10 2.51", "O -0.91 -1.36 2.51", "O -0.73 1.47 2.51", "O -1.53 0.03 0.43", "O 0.79 1.31 0.43", "O 0.74 -1.34 0.43", "O -1.14 1.79 -1.83", "O 2.12 0.10 -1.83", "O -0.98 -1.88 -1.83"], "next_state_found": {"method": "HSE06", "higher_by_eV": {"HSE06": 0.18}, "net_spin_μB": 0, "structure": "One Ge lies on a 6-fold site of Al, with 6 O at 1.82 to 1.96 Å. One La lies 0.57 Å from a 6-fold site of Al, with 9 O at 2.13 to 2.83 Å. Those two atoms are 3.90 Å apart."}}, {"method": "HSE06", "charge": 0, "stable_for_fermi_levels_eV": null, "net_spin_μB": 1, "structure": "One Ge lies on a 6-fold site of Al, with 6 O at 1.94 to 2.15 Å. One La lies 0.57 Å from a 6-fold site of Al, with 9 O at 2.14 to 2.88 Å. Those two atoms are 3.31 Å apart. Its largest moments, in μB, are 0.39 on Ge, 0.14 on O, 0.14 on O and 0.12 on O.", "energy_eV": {"HSE06": -9464.604}, "of_which_Kumagai_Oba_correction_eV": 0}, {"method": "HSE06", "charge": -1, "stable_for_fermi_levels_eV": [5.63, 7.46], "net_spin_μB": 0, "structure": "One Ge lies on a 6-fold site of Al, with 6 O at 2.04 to 2.32 Å. One La lies 0.59 Å from a 6-fold site of Al, with 10 O at 2.13 to 3.03 Å. Those two atoms are 3.32 Å apart.", "energy_eV": {"HSE06": -9459.489}, "of_which_Kumagai_Oba_correction_eV": -0.122, "nearest_atoms": ["Ge 1.19 -0.73 0.91", "La -1.19 0.73 -0.91", "O 3.12 -0.76 1.53", "O 0.05 -2.31 1.56", "O -0.17 -1.14 -0.76", "O -0.29 2.67 -0.65", "O -3.32 0.66 -0.63", "O 0.22 1.21 1.45", "O 2.05 -1.96 -0.75", "O 1.84 0.74 -0.76", "O 0.30 0.69 -2.90", "O -2.05 -0.55 -2.89", "O -1.96 2.11 -2.88"], "next_state_found": {"method": "HSE06", "higher_by_eV": {"HSE06": 0.16}, "net_spin_μB": 0, "structure": "One La lies 0.51 Å from a 6-fold site of Al, with 9 O at 2.15 to 2.90 Å. One Ge lies 0.30 Å from a 6-fold site of Al, with 6 O at 2.02 to 2.35 Å. Those two atoms are 3.59 Å apart."}}, {"method": "HSE06", "charge": -2, "stable_for_fermi_levels_eV": null, "net_spin_μB": 1, "structure": "One La lies 0.48 Å from a 6-fold site of Al, with 8 O at 2.07 to 2.95 Å. One Ge lies 0.81 Å from a 6-fold site of Al, with 3 O at 2.01 to 2.08 Å. Those two atoms are 2.92 Å apart. Its largest moments, in μB, are 0.51 on Ge.", "energy_eV": {"HSE06": -9451.936}, "of_which_Kumagai_Oba_correction_eV": 0.14}, {"method": "HSE06", "charge": -3, "stable_for_fermi_levels_eV": [7.46, 8.11], "net_spin_μB": 0, "structure": "One La lies 0.50 Å from a 6-fold site of Al, with 8 O at 2.07 to 2.97 Å. One Ge lies 0.88 Å from a 6-fold site of Al, with 3 O at 2.02 to 2.09 Å and 1 Al at 2.45 Å. Those two atoms are 2.82 Å apart.", "energy_eV": {"HSE06": -9444.576}, "of_which_Kumagai_Oba_correction_eV": 0.649, "nearest_atoms": ["La 0.99 0.57 0.84", "Ge -0.99 -0.57 -0.84", "O -3.01 -0.47 -0.79", "O -0.03 1.21 -1.10", "O 0.24 -1.19 1.66", "O -0.13 -2.47 -0.82", "O 0.40 2.62 1.40", "O 3.24 0.62 1.38", "O 2.16 -0.55 -0.94", "Al -1.07 -0.60 -3.28"], "next_state_found": {"method": "HSE06", "higher_by_eV": {"HSE06": 0.43}, "net_spin_μB": 0, "structure": "One Ge lies 0.64 Å from a 6-fold site of Al, with 3 O at 2.04 to 2.11 Å and 1 Al at 2.44 Å. One La lies 0.75 Å from a 6-fold site of Al, with 10 O at 2.10 to 2.94 Å. Those two atoms are 3.18 Å apart. Of the host's other atoms, these have drawn apart: O–Al from 1.97 to 2.60 Å, Al–O from 1.97 to 2.60 Å and Al–O from 1.97 to 2.62 Å."}}, {"method": "HSE06", "charge": -4, "stable_for_fermi_levels_eV": null, "net_spin_μB": 1, "structure": "One La lies 0.46 Å from a 6-fold site of Al, with 8 O at 2.08 to 3.03 Å and 1 Ge at 2.70 Å. One Ge lies 0.89 Å from a 6-fold site of Al, with 3 O at 2.05 to 2.34 Å and 2 Al at 2.39 to 2.59 Å. Those two atoms are 2.70 Å apart. Its largest moments, in μB, are 0.41 on Ge and 0.13 on Al.", "energy_eV": {"HSE06": -9435.952}, "of_which_Kumagai_Oba_correction_eV": 1.491}, {"method": "HSE06", "charge": -5, "stable_for_fermi_levels_eV": null, "net_spin_μB": 0, "structure": "One Ge lies 0.90 Å from a 6-fold site of Al, with 3 O at 2.06 to 2.54 Å, 2 Al at 2.32 to 2.37 Å and 1 La at 2.66 Å. One La lies 0.42 Å from a 6-fold site of Al, with 8 O at 2.09 to 3.09 Å and 1 Ge at 2.66 Å. Those two atoms are 2.66 Å apart. Of the host's other atoms, these have drawn apart: O–Al from 1.97 to 2.76 Å and Al–O from 1.97 to 2.67 Å.", "energy_eV": {"HSE06": -9427.495}, "of_which_Kumagai_Oba_correction_eV": 2.74}], "search": {"charges_tried": [-5, -4, -3, -2, -1, 0, 1, 2, 3], "r2SCAN_relaxations_in_the_small_cell": 511, "r2SCAN_relaxations_in_the_main_cell": 78, "HSE06_relaxations": 36}, "host_crystal": {"lattice": "relaxed in r²SCAN", "primitive_cell_Å": ["-4.7587 0.0000 0.0000", "2.3794 -4.1212 0.0000", "-2.3794 1.3737 4.3315"], "atoms_Å": ["Al -4.7587 0.0000 1.9243", "Al 0.0000 -2.7474 2.4072", "Al -2.3794 -1.3737 0.2415", "Al -2.3794 -1.3737 4.0901", "O -3.3008 0.0000 3.2487", "O -1.4579 -2.7474 1.0829", "O -3.1083 -2.8586 3.2487", "O -1.6504 0.1112 1.0829", "O -0.7289 -1.2626 3.2487", "O -4.0298 -1.4849 1.0829"], "static_permittivity_in_r2SCAN_xx_yy_zz": [9.3, 9.3, 11.3], "supercells": {"small": {"atoms": 80, "nearest_image_Å": 9.5}, "main": {"atoms": 190, "nearest_image_Å": 12.7, "matrix": [[-2, -3, -1], [0, 2, -1], [3, 0, -1]], "k_point": [0.23, -0.23, -0.25]}, "large": {"atoms": 380, "nearest_image_Å": 16.1}}}, "notes_on_the_results": {"notes_with_values_in_HSE06_unless_they_name_another_method": ["Ge_Al–La_Al(-3) has more electrons than such parts usually hold, near the conduction band, so some may be the host's own.", "Ge_Al(-3) has more electrons than such parts usually hold, near the conduction band, so some may be the host's own."]}, "run_times": ["search of many r²SCAN relaxations, four at a time, in the small cell, 12 runs (80 atoms): 543 to 952 s each on 16 vCPUs (AMD EPYC).", "r²SCAN relaxation, in the main cell, 80 runs: 32 to 258 s each on 8 vCPUs (AMD EPYC, Intel Xeon).", "HSE06 band edges, in the primitive cell (10 atoms): 9 s on 32 vCPUs (AMD EPYC).", "r²SCAN band edges, in the primitive cell, 2 runs (10 atoms): 8 to 29 s each on 32 vCPUs (AMD EPYC).", "HSE06 relaxation, in the main cell, 37 runs: 5 to 20 s each on one H100.", "r²SCAN relaxation, in the large cell: 32 s on 32 vCPUs (AMD EPYC).", "r²SCAN relaxation, in the large cell, 5 runs: 6 to 9 s each on one H100.", "PBE0 relaxation, in the main cell, 6 runs: 6 to 10 s each on one H100.", "PBE0 band edges, in the primitive cell (10 atoms): 10 s on 32 vCPUs (AMD EPYC)."]}